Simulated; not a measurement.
{"formula": "K4SrU3O12", "space_group": "Im-3m", "property": "Seebeck coefficient against doping and temperature", "of": {"carriers": "holes"}, "method": {"name": "Boltzmann equation at a constant relaxation time, on HSE06's bands with spin–orbit coupling, as our own script fitted them to its levels and r²SCAN's", "program": "The DFT code and BoltzTraP2 26.3.1", "known_error": "In our only tests with gaps over 1 eV in r²SCAN, on three oxides and TiCoSb, whose gaps reach 2.2 eV, it fell short of all 14 measured coefficients, typically by a third."}, "notes": ["BoltzTraP2 interpolated the bands from 34 k-points that symmetry leaves distinct, and misses further points near the edges by about 2 meV.", "Each mass is that of one parabolic band with as many holes and the same conductivity or Seebeck coefficient.", "While one sign of carrier conducts, the coefficient depends on how the relaxation time changes with energy, and not on its length. The second set of values has scattering in proportion to the density of states, which in doped crystals missed measurements by more, nearly always falling short, and sometimes had the wrong sign.", "The highest power factor is sought among the dopings of 10¹⁷ to 10²¹ per cm³ that give the coefficient the carriers' own sign, and leave the Fermi level within 0.5 eV of the gap.", "Doping only moves the Fermi level in the static crystal's bands, which is crude at 10²¹ per cm³. Phonon drag and polarons are left out, and whether the crystal can be so doped or so heated isn't calculated.", "The remaining notes are on the crystal's structure and ground state.", "Where empty 5f levels set the gap, that in r²SCAN can be far narrower than a hybrid functional's, and we haven't tested it against measurement.", "With spin–orbit coupling a gap in r²SCAN is usually too narrow, so it needn't be nearer the real one than the gap without."], "caution": "Some of these results are doubtful; see the notes after them.", "values": {"seebeck_coefficient_microvolt_per_K": null}, "structure": {"cell": {"a": 8.702}, "sites": [["K", "8c", 0.25, 0.25, 0.25], ["Sr", "2a", 0, 0, 0], ["U", "6b", 0, 0.5, 0.5], ["O", "12d", 0.25, 0, 0.5], ["O", "12e", 0.2785, 0, 0]], "relaxed_in": "r²SCAN", "starting_structure": "a measured one from the Crystallography Open Database"}, "ground_state": {"method": "r²SCAN", "program": "dft", "energy_above_hull_meV_per_atom": 0, "magnetic_order": "none"}, "notes_on_the_results": {"notes": ["The fit to HSE06's levels misses by more than our check allows. So the figures are only a guide, and aren't counted as this crystal's values.", "The bands are r²SCAN's, corrected by a fit to HSE06's own levels at 37 k-points. Near the edges the fit misses a point that is left out of it by about 45 meV, on average.", "The bands have a gap of 3.30 eV, against a gap of 1.76 eV in r²SCAN with spin–orbit coupling. HSE06 places f bands only roughly, so these results would be unreliable if the narrow f bands of U lay near a band edge, which this calculation doesn't tell.", "Within 0.3 eV of their top, the valence bands have maxima at Γ (one valley, shared by 2 bands). Near the conduction band's bottom the fit misses one of HSE06's own levels by 108 meV."]}, "run_times": {"this_property": ["r²SCAN+SOC single point with band energies, 5 runs (20 atoms, 3×3×3 k-mesh): from 8 s (bands at 5 k-points) to 32 s (bands at 43 k-points) on 16 vCPUs (AMD EPYC), summing to 81 s.", "Gaussian-process model of a hybrid's correction to the bands, 4 runs: 1 s each on 4 vCPUs (AMD EPYC), summing to 4 s.", "HSE06+SOC single point with band energies, 6 runs (20 atoms, 3×3×3 k-mesh, light settings): from 3.2 min (bands at 6 k-points) to 4.7 min (bands at 5 k-points) on 32 vCPUs (AMD EPYC), summing to 25 min.", "BoltzTraP2, band interpolation and Boltzmann transport (20 atoms, 19 bands, 34 irreducible k-points): 5 s on 4 vCPUs (AMD EPYC).", "BoltzTraP2, band interpolation and search for valleys (20 atoms, 19 bands, 34 irreducible k-points): 2 s on 4 vCPUs (AMD EPYC).", "Together these used 14 vCPU-hours."]}}